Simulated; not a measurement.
{"formula": "TcBr2", "space_group": "C2/m", "property": "magnetic ground state among collinear orders", "method": {"name": "r²SCAN+rVV10", "program": "dft", "known_error": "On insulators without a U in our tests, it told rightly whether a magnet has a net moment or is an antiferromagnet in 124 of 135, missed measured ordered moments by 0.4 μB on average, and gave an order to 9 of 22 that really have none. Its competing phases and elements may have used any of our builds. Put on one zero, their energies agreed within 0.13 meV per atom in nine of ten, but about one magnetic run in fifty ended in another state."}, "caution": "Some of these results are doubtful; see the notes after them.", "structure": {"cell": {"a": 13.127, "b": 3.603, "c": 7.276, "beta": 110.21}, "sites": [["Tc", "4i", 0.014, 0, 0.152], ["Br", "4i", 0.3448, 0, 0.7115], ["Br", "4i", 0.3897, 0, 0.2018]], "relaxed_in": "r²SCAN+rVV10", "starting_structure": "a calculated one from the Alexandria database"}, "values": {"magnetic_order": "none", "kind_of_order_is_decided_in_this_method": true, "net_moment_μB_per_formula_unit": 0.0}, "ground_state": {"method": "r²SCAN+rVV10", "program": "dft", "energy_above_hull_meV_per_atom": 24}, "notes_on_the_results": {"notes": ["No lower state came from starting with parallel or opposed spins.", "At its size, the gap in r²SCAN+rVV10 is typically 20 to 40% too narrow, by our tests, and can be under half the real one."]}}